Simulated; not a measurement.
{"formula": "Fe(C3H6O)2(SCN)2", "space_group": "P-1", "property": "dielectric response", "method": {"name": "r²SCAN+rVV10 finite displacements for the vibrations and the Born charges, by forces and Berry phases, and HSE06 perturbation theory for the electronic permittivity, at 0 K, in its magnetic order", "program": "dft", "known_error": "In our tests of this method on magnetic insulators in which HSE06 gave a value, most of them with a U, the electronic permittivity was typically 5% from the measured one (12 crystals, whose mean errors reached 10%), and the static one typically 7% (15, many measured at room temperature, whose mean errors reached 21%), but no tested crystal was molecular or hydrogen-bonded or was made of layers or chains."}, "notes": ["Perturbation theory here doesn't take r²SCAN with spin, so the electronic permittivity is HSE06's, on the same structure.", "Harmonic stretches of bonds to H lie several per cent above the real ones.", "Any group that turns in the real crystal, and would add to the static permittivity, is held here in one orientation.", "The indices and the reflectance, at normal incidence, hold well below the gap and above the vibrations, and the polarisability is by Clausius and Mossotti's relation. A single permittivity is a mean over directions, and the single index and the reflectance follow from the mean electronic permittivity. The principal indices are listed lowest first, and the birefringence is their spread.", "Tensors have x along a and y in the plane of a and b, and a Born tensor is that of the atom at its site's listed position, with a row for each direction of the field. An element's sites are numbered in the structure's order.", "The listed frequencies are harmonic, at Γ and transverse, with each degenerate set given once. Stability away from Γ wasn't calculated.", "The remaining notes are on the crystal's structure and ground state.", "Without a U, the gap in r²SCAN+rVV10 of a compound with moments on an open d shell can be several times too narrow.", "r²SCAN+rVV10 can choose the wrong magnetic order, or give one to a crystal that really has none."], "caution": "Some of these results are doubtful; see the notes after them.", "values": {"static_permittivity": 3.91, "electronic_permittivity": 2.8, "ionic_permittivity": 1.11, "refractive_index": 1.67, "principal_refractive_indices": [1.552, 1.608, 1.848], "birefringence": 0.296, "reflectance_below_the_gap": 0.064, "electronic_polarisability_Å3_per_formula_unit": 26.6, "static_permittivity_tensor": [[4.71, -0.03, 0.2], [-0.03, 3.72, -0.17], [0.2, -0.17, 3.29]], "electronic_permittivity_tensor": [[3.38, -0.11, -0.14], [-0.11, 2.48, -0.07], [-0.14, -0.07, 2.54]], "born_charges_e": [{"site": "N", "mean": -1.04, "tensor": [[-2.09, 0.04, 0.4], [0, -0.56, -0.02], [0.31, 0.02, -0.48]]}, {"site": "H1", "mean": 0.16, "tensor": [[0.18, 0.09, 0.06], [-0.02, 0.25, 0.02], [0.05, -0.01, 0.05]]}, {"site": "H2", "mean": 0.09, "tensor": [[0.04, 0.01, -0.04], [-0.02, 0.15, 0.11], [0, 0.04, 0.09]]}, {"site": "H3", "mean": 0.06, "tensor": [[-0.01, 0.06, 0.01], [0.01, 0.07, 0.05], [0.03, -0.01, 0.12]]}, {"site": "H4", "mean": 0.11, "tensor": [[0.1, -0.01, 0.11], [0.02, 0.06, -0.03], [0.01, 0.02, 0.16]]}, {"site": "H5", "mean": 0.06, "tensor": [[0.03, 0.01, 0.06], [0.01, 0.13, 0.03], [0.02, 0.02, 0.03]]}, {"site": "H6", "mean": 0.13, "tensor": [[0.06, -0.05, 0.05], [0, 0.15, -0.08], [0.02, -0.11, 0.19]]}, {"site": "Fe", "mean": 2.18, "tensor": [[2.39, -0.07, 1.12], [0.02, 2.51, -0.24], [0.18, -0.48, 1.63]]}, {"site": "C1", "mean": -0.33, "tensor": [[-0.14, -0.19, 0.07], [-0.15, -0.62, 0.23], [0.08, 0.31, -0.23]]}, {"site": "C2", "mean": 1.25, "tensor": [[1.56, -0.06, 0.05], [-0.41, 1.34, -0.91], [0.33, -0.89, 0.86]]}, {"site": "C3", "mean": -0.34, "tensor": [[-0.69, -0.03, -0.17], [0.11, -0.15, 0.08], [-0.15, 0.09, -0.17]]}, {"site": "C4", "mean": 0.82, "tensor": [[2.51, -0.26, -0.84], [-0.1, -0.09, 0.02], [-0.68, 0.06, 0.03]]}, {"site": "O", "mean": -1.26, "tensor": [[-1.15, 0.35, -0.28], [0.47, -1.68, 0.71], [-0.35, 0.77, -0.94]]}, {"site": "S", "mean": -0.81, "tensor": [[-1.6, 0.08, -0.04], [0.06, -0.31, -0.07], [0.24, -0.06, -0.52]]}], "infrared_active_frequencies_cm-1": [73, 100, 112, 116, 139, 151, 162, 168, 189, 194, 224, 236, 282, 413, 463, 482, 495, 546, 820, 826, 879, 921, 1082, 1099, 1262, 1355, 1373, 1421, 1434, 1445, 1462, 1674, 2125, 3007, 3015, 3067, 3089, 3152, 3174], "permittivity_that_each_adds": [0.01, 0.03, 0.08, 0.01, 0.06, 0.01, 0.0, 0.37, 0.25, 0.0, 0.05, 0.04, 0.06, 0.02, 0.0, 0.0, 0.0, 0.01, 0.0, 0.0, 0.0, 0.0, 0.0, 0.0, 0.01, 0.0, 0.01, 0.01, 0.0, 0.0, 0.0, 0.02, 0.02, 0.0, 0.0, 0.0, 0.0, 0.0, 0.0], "other_optical_frequencies_cm-1": [57, 65, 108, 121, 130, 138, 145, 152, 158, 177, 189, 202, 236, 418, 467, 477, 495, 545, 818, 826, 877, 920, 1080, 1104, 1254, 1361, 1382, 1417, 1433, 1451, 1472, 1668, 2126, 3007, 3016, 3068, 3089, 3152, 3173], "highest_polar_longitudinal_frequency_cm-1": 3174}, "structure": {"cell": {"a": 5.646, "b": 7.476, "c": 7.644, "alpha": 108.08, "beta": 100.25, "gamma": 96.9}, "sites": [["N", "2i", 0.24, 0.895, 0.8428], ["H", "2i", 0.0359, 0.5577, 0.7559], ["H", "2i", 0.1505, 0.6199, 0.4453], ["H", "2i", 0.1558, 0.3534, 0.6432], ["H", "2i", 0.3975, 0.5421, 0.1676], ["H", "2i", 0.406, 0.7295, 0.0651], ["H", "2i", 0.4795, 0.7825, 0.3141], ["Fe", "1a", 0, 0, 0], ["C", "2i", -0.0081, 0.4027, 0.6805], ["C", "2i", 0.103, 0.6916, 0.1941], ["C", "2i", 0.3613, 0.6854, 0.1798], ["C", "2i", 0.4136, 0.8583, 0.7847], ["O", "2i", 0.0322, 0.2313, 0.893], ["S", "2i", 0.3421, 0.1925, 0.2914]], "relaxed_in": "r²SCAN+rVV10", "starting_structure": "a measured one from the Crystallography Open Database"}, "ground_state": {"method": "r²SCAN+rVV10", "program": "dft", "energy_above_hull_meV_per_atom": 219, "magnetic_order": "ferromagnetic", "kind_of_order_is_decided_in_this_method": false}, "notes_on_the_results": {"notes": ["Of the 1.11 that the ions add to the mean permittivity, 0.37 comes from the vibration at 168 cm⁻¹ (kinetic energy 45% Fe and 34% S) and 0.25 from that at 189 cm⁻¹ (39% N, 26% Fe and 22% C). The polar vibrations' mean frequency, weighted by what each adds and taken over inverse squares, is 178 cm⁻¹. That leaves out those under 112 cm⁻¹, which together add only 0.04.", "The lowest optical vibration's kinetic energy is 56% S and 26% C, and the highest one's 91% H.", "Where the gap without exact exchange is narrow or closed, as it is here, HSE06's electronic permittivity can be far off.", "The structure's symmetry forbids piezoelectricity.", "For comparison, the crystal was relaxed again and calculated wholly in PBEsol, with a U of 3.5 eV on Fe, without dispersion forces. Its volume there is 12.6% larger. Its gap on the k-mesh is then 2.21 eV. That gives a mean electronic permittivity of 2.79 and a static one of 3.96, with the lowest vibration at 21 cm⁻¹. That relaxation, and any run in PBEsol with phonons or Berry phases, count in this record's times, but not in its values.", "The remaining notes are on the crystal's structure and ground state.", "Its volume ends 5% smaller than in the measured structure from which it began. The calculation leaves out thermal and zero-point expansion.", "The magnetic order is undecided, since the lowest states are too close to rank with confidence."]}, "run_times": {"this_property": ["r²SCAN+rVV10 finite-difference Γ-point phonons with their ground state (27 atoms, 140 k-points, spin-polarised): 91 min on 16 vCPUs (Intel Xeon).", "r²SCAN+rVV10 single point with Berry-phase polarisation, 82 runs (27 atoms, 175 k-points, spin-polarised): 37 s to 2.8 min each on 16 vCPUs, summing to 2.0 h.", "HSE06 single point (27 atoms, 36 k-points, spin-polarised): 73 s on 16 vCPUs (Intel Xeon).", "HSE06 DFPT permittivity and Born charges with their ground state (27 atoms, 36 k-points, further k-points of its own for the field's response, spin-polarised): 12 min on 32 vCPUs (Intel Xeon).", "PBEsol+U single point, 2 runs (27 atoms, 36 k-points, spin-polarised): 6 to 11 s each on 16 vCPUs.", "PBEsol+U search for the lowest filling of the orbitals (27 atoms, 12 k-points, spin-polarised, light settings): 14 s on 4 vCPUs (Intel Xeon).", "PBEsol+U relaxation, 3 runs (27 atoms, spin-polarised): from 14 s (36 k-points, 2 steps) to 27 s (128 k-points, 2 steps) on 16 vCPUs, summing to 68 s.", "PBEsol+U single point with band energies, 3 runs (27 atoms, 128 k-points, spin-polarised): from 10 s (bands at 15 k-points) to 25 s (bands at 53 k-points) on 16 vCPUs, summing to 49 s.", "PBEsol+U DFPT Γ-point phonons, permittivity and Born charges with their ground state (27 atoms, 48 k-points, 192-point k-mesh for the field's response in a reduced basis, 480-point k-mesh for the sum of the electric susceptibility, spin-polarised): 42 min on 16 vCPUs (Intel Xeon).", "Together these used 76 vCPU-hours."]}}